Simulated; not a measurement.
{"formula": "Y2PdAu3", "space_group": "Pmm2", "property": "Mössbauer parameters", "of": {"nucleus": "197Au"}, "method": {"name": "r²SCAN", "program": "dft", "known_error": "Those of linear gold(I) were 11 to 38% too small, and those of square-planar gold(III) up to 1.9 mm/s off, most of all where the measured one is near zero."}, "notes": ["Spin–orbit coupling is left out, which can move the gradients at and beside Au. In our tests it moved some heavy elements' by next to nothing, and Bi's in Bi₂Se₃ by over half.", "Where the asymmetry is near 1, the signs and Vzz's axis say little.", "The line was fitted to shifts from −1.47 to +2.45 mm/s, so one outside that range may be further off."], "caution": "The crystal's structure or ground state is in some doubt; see the notes after the results.", "structure": {"cell": {"a": 3.534, "b": 4.145, "c": 8.867}, "sites": [["Y", "1a", 0, 0, 0], ["Y", "1b", 0, 0.5, 0.4768], ["Pd", "1c", 0.5, 0, 0.3435], ["Au", "1c", 0.5, 0, 0.6443], ["Au", "1d", 0.5, 0.5, 0.1525], ["Au", "1d", 0.5, 0.5, 0.8421]], "relaxed_in": "r²SCAN", "starting_structure": "a guess, made by putting other elements into a known structure and scaling its cell"}, "values": {"sites": {"Au1": {"isomer_shift_mm_per_s": null, "quadrupole_splitting_mm_per_s": -3.98, "Vzz_1e21_V_per_m2": -33.0, "asymmetry": 0.94, "Vzz_axis": "along c (towards a neighbouring Pd)"}, "Au2": {"isomer_shift_mm_per_s": null, "quadrupole_splitting_mm_per_s": 3.82, "Vzz_1e21_V_per_m2": 32.8, "asymmetry": 0.79, "Vzz_axis": "along a"}, "Au3": {"isomer_shift_mm_per_s": null, "quadrupole_splitting_mm_per_s": 3.62, "Vzz_1e21_V_per_m2": 31.2, "asymmetry": 0.77, "Vzz_axis": "along a"}}}, "ground_state": {"method": "r²SCAN", "program": "dft", "energy_above_hull_meV_per_atom": 102, "magnetic_order": "none"}, "notes_on_the_results": {"notes": ["The parameters are for atoms at rest. Velocities are for the γ ray of 77.3 keV. The splitting has the sign of eQVzz, for the ground level's tabulated quadrupole moment Q of +547 mb (Stone, IAEA, INDC(NDS)-0833, 2021). A site's number counts its element's sites in the structure's order.", "At Au1 the isomer shift comes out as +4.85 mm/s.", "At Au2 the isomer shift comes out as +5.36 mm/s.", "At Au3 the isomer shift comes out as +4.90 mm/s.", "By Löwdin's projections in the DFT code, Au1's d orbitals hold 9.67 electrons, and dxy + dx²−y² − (dxz + dyz)/2 − dz² is +0.02, with z along the axis of Vzz; Au2's d orbitals hold 9.64 electrons, and dxy + dx²−y² − (dxz + dyz)/2 − dz² is −0.02, with z along the axis of Vzz; Au3's d orbitals hold 9.66 electrons, and dxy + dx²−y² − (dxz + dyz)/2 − dz² is −0.02, with z along the axis of Vzz. These counts move charge from anions to cations, so they compare only between sites with like neighbours, and to about 0.03 electron. A positive imbalance makes Vzz more positive, but uneven p orbitals, which aren't counted, often outweigh it.", "The isomer shift is against a source in Pt, from the density at the nucleus by a straight line that is fitted to the measured shifts of 12 sites. It misses those by nearly a fifth of their range, so the shift isn't given as a value.", "The remaining notes are on the crystal's structure and ground state.", "The crystal's relaxation moved far from the starting structure."]}, "run_times": {"this_property": ["r²SCAN single point with electric field gradients (6 atoms, 3,060 k-points): 1.7 min on 4 vCPUs (Intel Xeon).", "r²SCAN single point with electric field gradients on a coarser k-mesh as a check (6 atoms, 1,430 k-points): 99 s on 4 vCPUs (Intel Xeon).", "r²SCAN single point (6 atoms, 640 k-points): 29 s on 4 vCPUs (AMD EPYC).", "Together these used 15 vCPU-minutes."]}}